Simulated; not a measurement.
{"formula": "V2O5", "space_group": "Cc", "property": "point defect", "of": {"defect": "C on O's site", "site": ["O", "4a", 0.3906, 0.245, 0.6119]}, "method": {"name": "r²SCAN supercell at one k-point, searched from several starting structures in PBEsol, corrected for its size, and set against HSE06's band edges", "program": "VASP 6.6.1, with our DFT code for the band edges and the permittivity, and pydefect 0.10.1 for the correction", "known_error": "Twenty-four acceptors' levels were 0.26 eV from measured ones on average, and mostly too deep; formation energies were 0.5 eV off for Schottky and Frenkel pairs, nearly all in halides, and a like calculation of neutral oxygen vacancies was 0.8 eV off."}, "notes": ["No charge more positive than +4 was calculated, though it may reach one, so a level may be missing, and the formation energy too high. Only the nearest neighbours are listed, so longer bonds may be left out. In such a compound of V, HSE06's gap may be too wide as well as too narrow, and the levels' depths err with it. The edges' error also passes into the formation energies of charged states, and of those with a shallow or localised carrier.", "The remaining notes are on the crystal's structure and ground state.", "The gap in r²SCAN is typically 20 to 30% too narrow, by our tests."], "caution": "Some of these results are doubtful; see the notes after them.", "values": {"host_band_gap_eV": 2.98, "stable_charges": [4, 3, 2], "further_charges_may_be_stable": true, "transition_levels": [{"charges": "+4/+3", "above_valence_band_eV": 2.19, "below_conduction_band_eV": 0.78, "kind": "electron localised at the defect"}, {"charges": "+3/+2", "above_valence_band_eV": null, "below_conduction_band_eV": null}], "formation_energy_with_fermi_level_at_valence_band_top_eV": {"+4": -4.92, "+3": -2.73, "+2": null}, "formation_energy_with_fermi_level_in_mid_gap_eV": null, "growth_for_these_energies": {"favours_the_defect": "most", "chemical_potentials_from_elements_at_0_K_eV": {"C": -1.61, "O": -1.24}, "in_equilibrium_with": ["solid CO₂ from the Materials Project", "solid V₆O₁₃ from the Materials Project"]}, "unpaired_electrons": {"+4": 0, "+3": 1}, "capture_of_a_carrier": {"charge_before": 3, "captures": "hole", "zero_phonon_line_eV": 2.19, "relaxation_energy_eV": 0.91, "mean_phonon_energy_meV": 102, "huang_rhys_factor": 8.9, "classical_barrier_to_nonradiative_capture_eV": 0.45, "emission_peak_if_radiative_eV": 1.28, "emission_width_at_300_K_eV": 0.73}}, "structure": {"cell": {"a": 7.603, "b": 7.31, "c": 7.568, "beta": 116.41}, "sites": [["V", "4a", 0, 0.1266, 0], ["V", "4a", 0.2024, 0.2708, 0.7061], ["O", "4a", 0.1191, 0.2632, 0.9038], ["O", "4a", 0.1623, -0.0197, 0.1732], ["O", "4a", 0.3306, 0.5039, 0.3222], ["O", "4a", 0.3906, 0.245, 0.6119], ["O", "4a", 0.5167, 0.1575, 0.0203]], "relaxed_in": "r²SCAN", "starting_structure": "a calculated one from the Open Quantum Materials Database"}, "ground_state": {"method": "r²SCAN", "program": "our DFT code", "energy_above_hull_meV_per_atom": 15, "magnetic_order": "none"}, "notes_on_the_results": {"notes": ["Charges from +4 to −2 were calculated, in a supercell of 70 atoms whose images lie 10.5 Å apart. There, at one mean-value k-point, away from Γ, VASP relaxed 25 defect structures with PBEsol, and then, with r²SCAN, the best at each charge that the defect held. A relaxation stops, often at its first step in the second functional, once it is predicted to gain under 4 meV more in the first or 8 meV in the second, and that gain is counted. One that runs out of steps may have up to 50 meV left. The size correction (after Kumagai and Oba) uses a static permittivity of 16 to 34 by axis. Of three sites it is on the one that is lowest at a charge of −2, by 0.24 and 0.59 eV in PBEsol. Its other charges were started only there, and on another site its levels may differ. Of the five sites that O has, only three were calculated.", "Aligned by the mean electrostatic potential, HSE06's valence-band top lies 0.62 eV below r²SCAN's, and its conduction-band bottom 0.49 eV above r²SCAN's, whose gap is 1.86 eV with the supercell's settings. Unless it is said below, a deep level stays put while those edges move, so its depth changes by that edge's shift.", "At the level (+4/+3) the electron is localised on a single V (one with 6 O neighbours). Its energy is taken from the orbital that it fills, in the distorted cell with that orbital empty, since r²SCAN would spread it out, and moves with the conduction-band bottom from r²SCAN to HSE06. The level (+3/+2) isn't given: a further electron may well be held like the one before it, but this method can't show how deeply. It isn't known whether the defect can turn negative.", "At a charge of +4, it has 1 O at 1.12 Å, where O had 2 V at 1.71 to 1.87 Å (of which 2 V are now 2.19 to 3.36 Å away), and lies 1.5 Å off the site, and one V atom has moved 1.0 Å away from the defect's site. At a charge of +3 the defect has the localised electron. 68% of its orbital is on one V. The V's 6 bonds to O, of 1.73 to 2.01 Å, change by between −0.01 and +0.11 Å.", "At a charge of 0 it or the atoms near it can rearrange, but the best such structure that was found misses being stable by 0.64 eV where it comes nearest: it has 1 O at 1.30 Å and 2 V at 1.90 to 2.02 Å, where O had 2 V at 1.71 to 1.87 Å, and lies 0.5 Å off the site, and one O atom has moved 0.9 Å towards the defect's site.", "At a charge of +3 the defect can capture a hole from the valence-band top, which frees 2.19 eV. The atoms then move, by 1.2 amu^½ Å in mass-weighted distance, and give 0.91 eV to phonons, so the emission peaks at 1.28 eV. Of that relaxation, 0.64 eV is the correction for the cell's size, mostly for the ions' polarisation beyond it. The motion and its forces are only those within the cell. By the forces that set off that motion, the phonons' mean energy is 102 meV, and so the Huang–Rhys factor is 8.9. That makes the band 0.72 eV wide at half its height in the cold, and 0.73 eV at 300 K. The two states' parabolas cross 0.45 eV up, which is the classical barrier to capture without light. Any error in HSE06's gap passes into these energies. Stiff modes rule the phonons' mean energy, so the Huang–Rhys factor is a lower bound. The hole is taken from its band's edge, though by this method it first traps itself in this crystal, by 0.35 eV, which would lower the zero-phonon line by as much. In our tests in GaN, this method's emission peaks were 0.15 to 0.9 eV too low.", "These further numbers aren't settled. By r²SCAN's own states, at +4, +3, +2, +1, 0, −1 and −2, without the trapped one, the metastable (+3/+2) lies 0.82 eV below the conduction-band bottom, the metastable (+1/0) lies 0.45 eV below the conduction-band bottom, the metastable (+2/+1) lies 0.37 eV below the conduction-band bottom and (+4/0) lies 0.14 eV below the conduction-band bottom.", "By this method an electron also traps itself in the perfect crystal, by 0.19 eV, so no more than the rest of its depth binds it to the defect. Whether a charge more negative than +2 is stable isn't known, since that turns on an energy that this method can't give.", "These numbers aren't settled, and are only for information. With the Fermi level at the valence-band top, the formation energy came out at 0.00 eV or less at a charge of +2, 2.85 eV or less at +1, 5.79 eV or less at 0, 10.30 eV at −1 and 12.89 eV at −2. A bound isn't a run's energy, but that of the next charge with a weakly bound carrier added. In mid-gap the formation energy came out at 1.03 eV.", "O₂ is taken as no richer than at 1000 K and 1 bar, and all else is at 0 K. With the Fermi level less than 1.23 eV above the valence-band top its energy is below zero, so it would form until it had pushed the Fermi level back.", "The remaining notes are on the crystal's structure and ground state.", "The crystal lies 15 meV per atom above another structure of this formula, one from our own calculations in space group P4/n."]}, "run_times": {"this_property": ["Our DFT code, r²SCAN single point (14 atoms, 63 k-points): 11 s on 4 vCPUs (AMD EPYC).", "Our DFT code, HSE06 single point with band energies (14 atoms, 63 k-points, bands at 2 k-points): 73 s on 16 vCPUs (AMD EPYC).", "Our DFT code, r²SCAN single point with band energies (14 atoms, 96 k-points, bands at 4 k-points): 15 s on 4 vCPUs (AMD EPYC).", "Our DFT code, r²SCAN DFPT Γ-point phonons, permittivity and Born charges with their ground state (14 atoms, 100 k-points, further k-points of its own for the field's response): 50 s on 16 vCPUs (AMD EPYC).", "pydefect, finite-size charge corrections, 36 runs: 2 to 6 s each on 4 vCPUs, summing to 1.7 min.", "Its runs, timed or not, include those on the perfect crystal, and any on an element, but not those behind its hull of competing phases."]}}